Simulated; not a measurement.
{"formula": "LaMnFeGe2", "space_group": "I-4m2", "property": "band gap", "method": {"name": "HSE06, without phonons or spin–orbit coupling", "program": "dft", "known_error": "In our tests HSE06 closed several narrow gaps, of up to 0.3 eV, and an optical one of 0.75 eV. A zero can also be false where the real crystal has a lower symmetry."}, "notes": ["The remaining notes are on the crystal's structure and ground state.", "r²SCAN puts the magnetic metals Cr, Fe and Co too low in energy beside many of their compounds, so one that has been made can seem unstable, most of all where that element is among its competing phases.", "r²SCAN can give a metal moments that are too large, or that the real one lacks, and can choose the wrong order."], "caution": "The crystal's structure or ground state is in some doubt; see the notes after the results.", "values": {"band_gap_eV": 0.0}, "structure": {"cell": {"a": 4.169, "c": 10.887}, "sites": [["La", "2a", 0, 0, 0], ["Mn", "2c", 0, 0.5, 0.25], ["Fe", "2d", 0, 0.5, 0.75], ["Ge", "4e", 0, 0, 0.3784]], "relaxed_in": "r²SCAN", "starting_structure": "a calculated one from the Materials Project"}, "ground_state": {"method": "r²SCAN", "program": "dft", "energy_above_hull_meV_per_atom": 37, "band_gap_eV": 0.0, "magnetic_order": "antiferromagnetic"}, "notes_on_the_results": {"notes": ["The valence and conduction bands overlap, by at least 0.16 eV.", "The remaining notes are on the crystal's structure and ground state.", "In its magnetic order, a distortion strains the crystal by up to 1.2% and shifts atoms by up to 0.06 Å, which is averaged out in the structure that is given."]}, "run_times": {"this_property": ["HSE06 single point with band energies (10 atoms, 100 k-points, bands at 11 k-points, spin-polarised): 66 s on 16 vCPUs (AMD EPYC).", "HSE06 single point (10 atoms, 100 k-points, spin-polarised): 35 s on 16 vCPUs (AMD EPYC).", "Together these used 27 vCPU-minutes."]}}